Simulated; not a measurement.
{"formula": "Zr4C2SbSe", "space_group": "P-6m2", "property": "plasma frequency and Fermi velocity", "method": {"name": "r²SCAN", "program": "The DFT code and BoltzTraP2 26.3.1", "known_error": "In our tests on 28 metals, its plasma frequencies missed the measured ones by 13% in the median and were mostly too high, most of all in the magnets Fe and FeSn, at 1.7 and 2.6 times the measured."}, "notes": ["BoltzTraP2 interpolated the bands from 120 irreducible k-points. The sums over the Fermi surface are at 300 K, without spin–orbit coupling. The plasma frequency is Drude's, unscreened. All electrons are taken to have one mean free path λ, which isn't calculated. Correlations that make electrons heavier are left out."], "values": {"plasma_frequency_eV": 3.79, "rms_fermi_velocity_1e5_m_per_s": 5.05, "resistivity_times_mean_free_path_1e-16_ohm_m2": 18.3, "lowest_plasma_frequency_eV": 2.27, "highest_plasma_frequency_eV": 4.36, "resistivity_times_mean_free_path_along_best_axis_1e-16_ohm_m2": 13.6, "resistivity_times_mean_free_path_along_worst_axis_1e-16_ohm_m2": 61.2}, "structure": {"cell": {"a": 3.471, "c": 13.253}, "sites": [["Zr", "2g", 0, 0, 0.353], ["Zr", "2h", "1/3", "2/3", 0.1702], ["C", "2i", "2/3", "1/3", 0.2622], ["Sb", "1a", 0, 0, 0], ["Se", "1d", "1/3", "2/3", 0.5]], "relaxed_in": "r²SCAN", "starting_structure": "a calculated one from the Open Quantum Materials Database"}, "ground_state": {"method": "r²SCAN", "program": "dft", "energy_above_hull_meV_per_atom": 8, "magnetic_order": "none"}, "notes_on_the_results": {"notes": ["The plasma frequency is 4.36 eV in the ab plane and 2.27 along c, with a root mean square of 3.79. On their own k-mesh, these sums have 0.37 states per eV and atom at the Fermi level.", "The resistivity times λ is 13.6 × 10⁻¹⁶ Ω m² in the ab plane and 61.2 along c, with a harmonic mean of 18.3."]}, "run_times": {"this_property": ["r²SCAN single point with band energies, 2 runs (8 atoms, 363 k-points): 22 s (bands at 63 k-points) and 24 s (bands at 120 k-points) on 4 vCPUs (AMD EPYC).", "r²SCAN single point with band energies (8 atoms, 363 k-points, bands at 320 k-points): 12 s on 16 vCPUs (AMD EPYC).", "BoltzTraP2, band interpolation and Boltzmann transport, 2 runs (8 atoms, 6 bands): 6 s (63 irreducible k-points) and 6 s (120 irreducible k-points) on 4 vCPUs (AMD EPYC).", "Together these used 7.1 vCPU-minutes."]}}